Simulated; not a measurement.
{"formula": "C22H30MgO10", "space_group": "P-1", "property": "Bader charges", "method": {"name": "r²SCAN+rVV10, with Bader's analysis of the density", "program": "our DFT code", "known_error": "In our tests on over 100 crystals, our DFT code's and VASP's mean charges of an element differed by 0.01 e in the median, and by about 0.3 e at most, in perchlorates, where our DFT code's match a calculation with all the electrons."}, "notes": ["Sites are numbered by element in the order of the structure's list, and are given only where an element's atoms differ by 0.05 e or more.", "A Bader charge is not an oxidation state: in a salt it's usually smaller, and in an alloy it also counts how the atoms share the space.", "Our own script averages the atoms' charges, and gives any maximum of the density on a bond between two like atoms of a non-metal or metalloid to those atoms.", "The remaining notes are on the crystal's structure and ground state.", "In a crystal of molecules, the gap in r²SCAN+rVV10 was typically 35 to 45% narrower than by G₀W₀ in our tests."], "structure": {"cell": {"a": 8.09, "b": 8.243, "c": 9.313, "alpha": 100.71, "beta": 90.97, "gamma": 114.49}, "sites": [["Mg", "1a", 0, 0, 0], ["H", "2i", 0.0092, 0.683, 0.4931], ["H", "2i", 0.0117, 0.1545, 0.5987], ["H", "2i", 0.0296, 0.2239, 0.2594], ["H", "2i", 0.1047, 0.5879, 0.8846], ["H", "2i", 0.167, 0.9338, 0.7596], ["H", "2i", 0.1461, 0.5849, 0.6985], ["H", "2i", 0.2068, 0.875, 0.4695], ["H", "2i", 0.2085, 0.45, 0.7956], ["H", "2i", 0.3119, 0.1915, 0.5938], ["H", "2i", 0.3933, 0.3121, 0.874], ["H", "2i", 0.3769, 0.5964, 0.05], ["H", "2i", 0.4428, 0.4758, 0.1599], ["H", "2i", 0.5118, 0.7863, 0.522], ["H", "2i", 0.4693, 0.4107, 0.5753], ["H", "2i", 0.4805, 0.8243, 0.8557], ["C", "2i", 0.0719, 0.7742, 0.419], ["C", "2i", 0.0793, 0.658, 0.2687], ["C", "2i", 0.1067, 0.5016, 0.7811], ["C", "2i", 0.1333, 0.7913, 0.1657], ["C", "2i", 0.2251, 0.5959, 0.3003], ["C", "2i", 0.319, 0.9244, 0.1813], ["C", "2i", 0.3725, 0.0849, 0.1241], ["C", "2i", 0.4236, 0.7141, 0.2876], ["C", "2i", 0.4608, 0.902, 0.2595], ["C", "2i", 0.4538, 0.2745, 0.5809], ["C", "2i", 0.4657, 0.6117, 0.1461], ["O", "2i", 0.0094, 0.7879, 0.0824], ["O", "2i", 0.0439, 0.9029, 0.7889], ["O", "2i", 0.186, 0.451, 0.3374], ["O", "2i", 0.272, 0.1325, 0.0564], ["O", "2i", 0.3834, 0.9736, 0.7062]], "relaxed_in": "r²SCAN+rVV10", "starting_structure": "a measured one from the Crystallography Open Database"}, "values": {"mean_charges_e": {"Mg": 1.78, "H": 0.12, "C": 0.33, "O": -1.26}, "charges_of_unlike_sites_e": {"H1": 0.06, "H2": 0.04, "H3": 0.64, "H4": 0.02, "H5": 0.64, "H6": 0.03, "H7": 0.05, "H8": 0.03, "H9": 0.03, "H10": 0.07, "H11": 0.02, "H12": 0.05, "H13": 0.03, "H14": 0.04, "H15": 0.07, "C1": -0.05, "C2": 0.01, "C3": -0.01, "C4": 0.92, "C5": 0.99, "C6": -0.08, "C7": 0.91, "C8": 0.01, "C9": 0.94, "C10": -0.01, "C11": -0.04, "O1": -1.27, "O2": -1.3, "O3": -1.22, "O4": -1.27, "O5": -1.24}, "mean_basin_volumes_Å3": {"Mg": 4.6, "H": 6.0, "C": 8.2, "O": 17.3}}, "ground_state": {"method": "r²SCAN+rVV10", "program": "our DFT code", "energy_above_hull_meV_per_atom": 152, "magnetic_order": "none"}, "notes_on_the_results": {"notes": ["The basins leave out 2% of the cell, where the density is under 0.001 electrons per bohr³.", "The remaining notes are on the crystal's structure and ground state.", "Its volume ends 6% smaller than in the measured structure from which it began. The calculation leaves out thermal and zero-point expansion."]}, "run_times": {"this_property": ["Our DFT code, r²SCAN+rVV10 single point with Bader charges (63 atoms, 80 k-points): 41 s on 16 vCPUs (AMD EPYC)."]}}